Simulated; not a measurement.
{"formula": "AgMnAs2O7", "space_group": "C2", "property": "altermagnetism and spin splitting", "method": {"name": "r²SCAN+U (U = 1.7 eV on Mn)", "program": "dft", "known_error": "Its classing of a given order agreed with a second analysis for all 137 antiferromagnets in our tests, so it is as sure as the calculated order and structure."}, "notes": ["These values belong to the calculated collinear order, which may well not be the real one, and another order would have others.", "The remaining notes are on the crystal's structure and ground state.", "In our tests on oxides, the gap in r²SCAN with a U missed measured ones by 0.5 eV on average, and was about as often too wide as too narrow.", "r²SCAN+U can choose the wrong magnetic order, or give one to a crystal that really has none."], "caution": "The crystal's structure or ground state is in some doubt; see the notes after the results.", "structure": {"cell": {"a": 6.847, "b": 8.619, "c": 4.747, "beta": 98.81}, "sites": [["Ag", "2a", 0, 0, 0], ["Mn", "2a", 0, 0.3879, 0], ["As", "4c", 0.2195, 0.7268, 0.4156], ["O", "2b", 0, 0.8094, 0.5], ["O", "4c", 0.1262, 0.2165, 0.2759], ["O", "4c", 0.1741, 0.5605, 0.2444], ["O", "4c", 0.2203, 0.3755, 0.7938]], "relaxed_in": "r²SCAN+U (U = 1.7 eV on Mn)", "starting_structure": "a calculated one from the Open Quantum Materials Database"}, "values": {"is_altermagnet": false, "largest_spin_moment_within_a_sphere_μB": 3.48}, "ground_state": {"method": "r²SCAN+U", "program": "dft", "energy_above_hull_meV_per_atom": 24, "magnetic_order": "antiferromagnetic", "kind_of_order_is_decided_in_this_method": false}, "notes_on_the_results": {"notes": ["In the calculated order, spins are opposed in all of the Mn–Mn pairs at 4.75 Å and in all at 5.50 Å. The real crystal's pattern can be another.", "It isn't an altermagnet, since a translation takes one spin's atoms to the other's, which makes the two spins' bands the same at every k-point. None of the orders that were searched is one.", "The remaining notes are on the crystal's structure and ground state.", "The magnetic order is undecided, since the lowest states are too close to rank with confidence.", "The gap depends on the order: in r²SCAN+U and on the same k-points, another state, with a net moment of 4.0 μB per formula unit, has a gap that is 0.20 eV narrower."]}}